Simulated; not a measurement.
{"formula": "LaPt5", "space_group": "P6/mmm", "property": "pair of antisites", "of": {"defect": "La and Pt on each other's sites", "charge": 0}, "method": {"name": "r²SCAN supercell, relaxed in a fixed cell", "program": "dft", "known_error": "It wasn't checked against measurement; in our tests larger cells changed it by up to 0.52 eV, and may change it by more where the two atoms aren't neighbours or leave their sites."}, "notes": ["Two nearby atoms of unlike elements, from among La and Pt, were exchanged in a supercell of 54 atoms that repeats every 9.4 Å, and all atoms were relaxed in the fixed cell.", "An element's sites are numbered in the order in which the structure lists them.", "The values leave out spin–orbit coupling."], "values": {"energy_to_exchange_two_nearby_atoms_eV": 5.4}, "structure": {"cell": {"a": 5.424, "c": 4.398}, "sites": [["La", "1a", 0, 0, 0], ["Pt", "2c", "1/3", "2/3", 0], ["Pt", "3g", 0.5, 0, 0.5]], "relaxed_in": "r²SCAN", "starting_structure": "a measured one from the Crystallography Open Database"}, "ground_state": {"method": "r²SCAN", "program": "dft", "energy_above_hull_meV_per_atom": 0, "magnetic_order": "none"}, "notes_on_the_results": {"notes": ["The cheapest pair that stays exchanged is La–Pt2 (5.19 Å), whose exchange takes 5.40 eV.", "The mean distance to the atoms that were nearest to each site goes from 3.37 to 3.45 Å with Pt on La's site (18 Pt, which end at 2.71 to 4.54 Å) and from 2.71 to 2.95 Å with La on Pt2's site (8 Pt). Those atoms are each site's nearest before the swap, and needn't be so afterwards. The distances that shorten by 0.4 Å or more, to under 3.6 Å, are 1 La–Pt from 3.49 to 3.09 Å, 3 Pt–Pt from 3.49 to 2.72 Å, 1 La–Pt from 4.40 to 3.44 Å and 2 Pt–Pt from 3.49 to 2.94 Å. One Pt atom moves by 1.1 Å.", "The final run's finer k-points raised the swap's energy by 0.15 eV, which is included. One La lies 7.0 Å away, about as far as the supercell reaches, yet its bond to one Pt, which is 4.4 Å from the defect, goes from 3.49 to 3.69 Å. So the distortion may be that of the defect and its copies together, and a lone one's may differ. A learned potential (PET-OMat) gave DFT its first guesses. It also pushed the atoms around this pair to look for other minima, and the lowest that it reached in that way led DFT to the form that counts. Also relaxed: La–Pt2 (5.19 Å) from its first guess, 0.17 eV higher; La–Pt1 (5.40 Å), 0.34 eV higher. That comparison is only on the relaxation's coarser k-points. La–Pt1 (3.13 Å) and La–Pt2 (3.49 Å) don't count, since on relaxing one of the two atoms goes back to its own site. But the exchange of La–Pt2 (3.49 Å) then leaves another defect, with an atom of Pt 2.7 Å from the nearest Pt site. That takes only about 2.8 eV, on the relaxation's k-points and with no further check, so the crystal may disorder more easily than its swap suggests."]}, "run_times": {"this_property": ["The learned potential PET-OMat, relaxations of a supercell with an antisite pair, 2 runs (54 atoms, 2 defect positions): 73 to 92 s each on 16 vCPUs (AMD EPYC).", "r²SCAN relaxation in a fixed cell, 6 runs (54 atoms, 18 k-points): from 57 s (5 steps) to 3.9 min (19 steps) on 16 vCPUs, summing to 11 min.", "r²SCAN single point, 11 runs (54 atoms): from 69 s (18 k-points, spin-polarised) to 3.8 min (180 k-points) on 16 vCPUs (AMD EPYC), summing to 17 min.", "r²SCAN single point, 2 runs (6 atoms): 3 s (162 k-points) and 17 s (1,620 k-points) on 4 vCPUs (Intel Xeon 6975P-C).", "Together these used 8.4 vCPU-hours.", "Its runs, timed or not, include those on the perfect crystal."]}}